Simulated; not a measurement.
{"formula": "GeO2", "space_group": "P4_2/mnm", "property": "point defect", "of": {"defect": "As on Ge's site"}, "method": {"name": "r²SCAN supercell at one k-point, searched from several starting structures in PBEsol, corrected for its size, and set against HSE06's band edges", "program": "VASP 6.6.1, with our DFT code for the band edges and the permittivity, and pydefect 0.10.1 for the correction", "known_error": "Twenty donors' levels were 0.15 eV from measured ones on average, but the seven deeper than 0.1 eV were 0.4 off and the worst 1.4; formation energies were 0.5 eV off for Schottky and Frenkel pairs, nearly all in halides, and a like calculation of neutral oxygen vacancies was 0.8 eV off."}, "notes": ["Charges from +1 to −1 were calculated, in a supercell of 96 atoms whose images lie 10.5 Å apart. There, at one mean-value k-point, away from Γ, VASP relaxed eight defect structures with PBEsol, and then, with r²SCAN, the best at each charge that the defect held. A relaxation stops, often at its first step in the second functional, once it is predicted to gain under 4 meV more in the first or 8 meV in the second, and that gain is counted. One that runs out of steps may have up to 50 meV left. The size correction (after Kumagai and Oba) uses a static permittivity of 10.4 to 14.1 by axis.", "The remaining notes are on the crystal's structure and ground state.", "The gap in r²SCAN is typically 20 to 30% too narrow, by our tests."], "caution": "Some of these results are doubtful; see the notes after them.", "values": {"host_band_gap_eV": 3.73, "stable_charges": [1, 0], "further_charges_may_be_stable": true, "transition_levels": [{"charges": "+1/0", "above_valence_band_eV": null, "below_conduction_band_eV": null}], "formation_energy_with_fermi_level_at_valence_band_top_eV": {"+1": -1.99, "0": null, "-1": 5.41}, "formation_energy_with_fermi_level_in_mid_gap_eV": -0.12, "growth_for_these_energies": {"favours_the_defect": "most", "chemical_potentials_from_elements_at_0_K_eV": {"As": -1.41, "Ge": -3.12}, "in_equilibrium_with": ["solid As₂O₃ from the Materials Project", "solid GeAs₂O₇ (structure by analogy)"]}, "unpaired_electrons": {"+1": 0, "0": 1}}, "structure": {"cell": {"a": 4.411, "c": 2.87}, "sites": [["Ge", "2a", 0, 0, 0], ["O", "4f", 0.306, 0.306, 0]], "relaxed_in": "r²SCAN", "starting_structure": "a calculated one from the Materials Project"}, "ground_state": {"method": "r²SCAN", "program": "our DFT code", "energy_above_hull_meV_per_atom": 0, "magnetic_order": "none"}, "notes_on_the_results": {"notes": ["Aligned by the mean electrostatic potential, HSE06's valence-band top lies 0.93 eV below r²SCAN's, and its conduction-band bottom 0.32 eV above r²SCAN's, whose gap is 2.48 eV with the supercell's settings. Unless it is said below, a deep level stays put while those edges move, so its depth changes by that edge's shift.", "It isn't known whether the defect can turn negative.", "At a charge of +1, it has 6 O at 1.83 to 1.86 Å, where Ge had 6 O at 1.88 to 1.91 Å. At a charge of 0 the defect has the localised electron. 29% of its orbital is on one As, with 50% in all on six O nearby. The As's 6 bonds to O, of 1.83 to 1.86 Å, lengthen by 0.09 Å.", "The following capture's numbers are only for information, and aren't settled, since the energy of one of its two charges isn't. At a charge of 0 the defect can capture a hole from the valence-band top, which frees 3.33 eV. The atoms then move, by 1.2 amu^½ Å in mass-weighted distance, and give 1.26 eV to phonons, so the emission peaks at 2.07 eV. Of that relaxation, 0.35 eV is the correction for the cell's size, mostly for the ions' polarisation beyond it. The motion and its forces are only those within the cell. By the forces that set off that motion, the phonons' mean energy is 82 meV, and so the Huang–Rhys factor is 15. That makes the band 0.76 eV wide at half its height in the cold, and 0.79 eV at 300 K. The two states' parabolas cross 0.85 eV up, which is the classical barrier to capture without light. Any error in HSE06's gap passes into these energies.", "At a charge of 0 the electron is loosely trapped. In our tests such ones came out up to 1.1 eV deeper than in HSE06, so that charge's energy and levels aren't settled.", "These numbers aren't settled, and are only for information. With the Fermi level at the valence-band top, the formation energy came out at 1.34 eV at a charge of 0. A localised carrier's energy is from an orbital of the distorted cell without it, and moves with its band edge from r²SCAN to HSE06. Counted from the valence-band top, the runs put the level (+1/0) at 3.33 eV.", "O₂ is taken as no richer than at 1000 K and 1 bar, and all else is at 0 K. With the Fermi level less than 1.99 eV above the valence-band top its energy is below zero, so it would form until it had pushed the Fermi level back.", "Only the nearest neighbours are listed, so longer bonds may be left out. HSE06 often makes so wide a gap too narrow, by a few tenths of an eV or, in the widest, by over 2 eV, so levels may lie further from one edge or both than is given, and one just inside the true gap may be missed. The edges' error also passes into the formation energies of charged states, and of those with a shallow or localised carrier.", "The remaining notes are on the crystal's structure and ground state.", "The crystal's relaxation began in space group Pnnm with 6 atoms in the primitive cell, and ended within 0.03 Å of the higher symmetry of space group P4_2/mnm."]}, "run_times": {"this_property": ["Our DFT code, r²SCAN single point (6 atoms, 160 k-points): 4 s on 4 vCPUs (AMD EPYC).", "Our DFT code, HSE06 single point (6 atoms, 200 k-points): 8 s on 16 vCPUs (AMD EPYC).", "Our DFT code, r²SCAN single point with band energies (6 atoms, 490 k-points, bands at 4 k-points): 6 s on 4 vCPUs (AMD EPYC).", "Our DFT code, r²SCAN DFPT Γ-point phonons, permittivity and Born charges with their ground state (6 atoms, 250 k-points, further k-points of its own for the field's response): 23 s on 4 vCPUs (AMD EPYC).", "pydefect, finite-size charge corrections, 13 runs: 3 to 4 s each on 4 vCPUs (AMD EPYC), summing to 41 s.", "Its runs, timed or not, include those on the perfect crystal, and any on an element, but not those behind its hull of competing phases."]}}